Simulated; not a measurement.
{"formula": "Co9S8", "space_group": "Fm-3m", "property": "magnetic ground state among collinear orders", "method": {"name": "r²SCAN", "program": "dft", "known_error": "On metals of V to Ni other than oxides and halides in our tests, it told rightly whether a magnet has a net moment or is an antiferromagnet in 82 of 96, made strong magnets' net moments 14% too large on average, and gave moments to 13 of 22 that have no magnetic order. Its competing phases and elements may have used one too. Put on one zero, their energies agreed within 0.13 meV per atom in nine of ten, but about one magnetic run in fifty ended in another state."}, "notes": ["The moments are spins alone, and a site's is that within a sphere whose radius is about 0.4 of its atom's shortest bond.", "A label such as Co2 counts that element's sites, in the structure's order.", "r²SCAN puts the magnetic metals Cr, Fe and Co too low in energy beside many of their compounds, so this crystal's energy above the hull may be too high."], "caution": "Some of these results are doubtful; see the notes after them.", "values": {"magnetic_order": "antiferromagnetic", "kind_of_order_is_decided_in_this_method": false, "net_moment_μB_per_formula_unit": 0.0, "site_moments_μB": {"Co2": [0.29, -0.29]}}, "structure": {"cell": {"a": 9.724}, "sites": [["Co", "4a", 0, 0, 0], ["Co", "32f", 0.3738, 0.3738, 0.3738], ["S", "8c", 0.25, 0.25, 0.25], ["S", "24e", 0.2387, 0, 0]], "relaxed_in": "r²SCAN", "starting_structure": "a measured one from the Crystallography Open Database"}, "ground_state": {"method": "r²SCAN", "program": "dft", "energy_above_hull_meV_per_atom": 50}, "notes_on_the_results": {"notes": ["Its volume ends 6% smaller than in the measured structure from which it began, which is beyond the usual error.", "An atom of Co has a shortest bond of 2.32 Å, against 2.48 in the starting structure. So it may have ended in a lower spin state than the real crystal's, and then the structure, moments and gap aren't the real one's.", "Learned potentials relaxed some other structures of this formula and put them higher, and DFT didn't calculate them, so one may still be lower.", "The magnetic order is undecided, since the lowest states are too close to rank with confidence. The values are for one of them. Spins are opposed in 1/3 of the Co2–Co2 pairs at 2.45 Å and in 2/3 at 3.40 Å. The spins form alternating (100) layers, 2.5 Å apart. DFT often gives a metal weak moments that the real one lacks, so this one's may not be real.", "This is the lowest state found from 26 collinear starts. With the two compared states relaxed and with the full k-points, this state lies 0.4 meV per magnetic atom below the state without moments. The atoms that count as magnetic here are 8/9 of the Co."]}}